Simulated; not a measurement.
{"formula": "ZrF", "space_group": "R-3m", "property": "plasma frequency and Fermi velocity", "method": {"name": "r²SCAN+rVV10", "program": "The DFT code and BoltzTraP2 26.3.1", "known_error": "In our tests on 28 metals, its plasma frequencies missed the measured ones by 13% in the median and were mostly too high, most of all in the magnets Fe and FeSn, at 1.7 and 2.6 times the measured."}, "notes": ["BoltzTraP2 interpolated the bands from 1030 irreducible k-points. The sums over the Fermi surface are at 300 K, without spin–orbit coupling. The plasma frequency is Drude's, unscreened. All electrons are taken to have one mean free path λ, which isn't calculated. Correlations that make electrons heavier are left out."], "structure": {"cell": {"a": 3.263, "c": 21.274}, "sites": [["Zr", "6c", 0, 0, 0.1107], ["F", "6c", 0, 0, 0.3842]], "relaxed_in": "r²SCAN+rVV10", "starting_structure": "a calculated one from the Alexandria database"}, "values": {"plasma_frequency_eV": 1.55, "rms_fermi_velocity_1e5_m_per_s": 2.62, "resistivity_times_mean_free_path_1e-16_ohm_m2": 59.1, "lowest_plasma_frequency_eV": 0.76, "highest_plasma_frequency_eV": 1.83, "resistivity_times_mean_free_path_along_best_axis_1e-16_ohm_m2": 46.0, "resistivity_times_mean_free_path_along_worst_axis_1e-16_ohm_m2": 137}, "ground_state": {"method": "r²SCAN+rVV10", "program": "dft", "energy_above_hull_meV_per_atom": 64, "magnetic_order": "none"}, "notes_on_the_results": {"notes": ["The plasma frequency is 1.83 eV in the ab plane and 0.76 along c, with a root mean square of 1.55. On their own k-mesh, these sums have 0.22 states per eV and atom at the Fermi level.", "The resistivity times λ is 46.0 × 10⁻¹⁶ Ω m² in the ab plane and 137 along c, with a harmonic mean of 59.1.", "The remaining notes are on the crystal's structure and ground state.", "Another structure of this formula, one from Alexandria in space group R-3m too but with its atoms arranged differently, lies 17 meV per atom below the crystal."]}, "run_times": {"this_property": ["r²SCAN+rVV10 single point with band energies, 4 runs (4 atoms, 722 k-points): from 10 s (bands at 144 k-points) to 13 s (bands at 320 k-points) on 4 vCPUs (AMD EPYC), summing to 46 s.", "r²SCAN+rVV10 single point with band energies (4 atoms, 722 k-points, bands at 1,030 k-points): 6 s on 16 vCPUs (AMD EPYC).", "BoltzTraP2, band interpolation and Boltzmann transport, 3 runs (4 atoms, 2 bands): from 3 s (144 irreducible k-points) to 6 s (1,030 irreducible k-points) on 4 vCPUs (AMD EPYC), summing to 12 s.", "Together these used 5.5 vCPU-minutes."]}}